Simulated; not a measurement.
{"formula": "CaZnSi2O6", "space_group": "C2/c", "property": "dielectric response", "method": {"name": "r²SCAN perturbation theory, at 0 K", "program": "dft", "known_error": "In our tests against measurements, in r²SCAN, electronic permittivities of main-group and closed-shell compounds were typically 4% too high (65 crystals), and static ones under 20 were 4% off (85, mostly measured at room temperature)."}, "notes": ["The indices and the reflectance, at normal incidence, hold well below the gap and above the vibrations, and the polarisability is by Clausius and Mossotti's relation. A single permittivity is a mean over directions, and the single index and the reflectance follow from the mean electronic permittivity. The principal indices are listed lowest first, and the birefringence is their spread.", "Tensors have x along a and y in the plane of a and b, and a Born tensor is that of the atom at its site's listed position, with a row for each direction of the field. An element's sites are numbered in the structure's order.", "The listed frequencies are harmonic, at Γ and transverse, with each degenerate set given once. Stability away from Γ wasn't calculated.", "The remaining notes are on the crystal's structure and ground state.", "The gap in r²SCAN is typically 20 to 30% too narrow, by our tests."], "values": {"static_permittivity": 9.25, "electronic_permittivity": 3.06, "ionic_permittivity": 6.19, "refractive_index": 1.75, "principal_refractive_indices": [1.731, 1.744, 1.77], "birefringence": 0.039, "reflectance_below_the_gap": 0.074, "electronic_polarisability_Å3_per_formula_unit": 10.8, "static_permittivity_tensor": [[10.3, 0, -0.95], [0, 8.84, 0], [-0.95, 0, 8.55]], "electronic_permittivity_tensor": [[3.04, 0, 0.06], [0, 3.04, 0], [0.06, 0, 3.09]], "born_charges_e": [{"site": "Ca", "mean": 2.45, "tensor": [[2.37, 0, 0.15], [0, 2.42, 0], [0.14, 0, 2.57]]}, {"site": "Zn", "mean": 2.37, "tensor": [[2.39, 0, 0.06], [0, 2.43, 0], [0.02, 0, 2.3]]}, {"site": "Si", "mean": 3.24, "tensor": [[3.18, -0.25, 0.03], [0.02, 3.14, -0.15], [0.08, -0.07, 3.41]]}, {"site": "O1", "mean": -1.88, "tensor": [[-2.26, 0.12, -0.22], [0.03, -1.66, -0.03], [-0.25, -0.01, -1.73]]}, {"site": "O2", "mean": -1.86, "tensor": [[-1.72, 0.5, -0.19], [0.46, -2.08, 0.15], [-0.15, 0.05, -1.77]]}, {"site": "O3", "mean": -1.91, "tensor": [[-1.58, -0.21, 0.26], [-0.17, -1.82, 0.59], [0.24, 0.65, -2.33]]}], "infrared_active_frequencies_cm-1": [120, 149, 164, 206, 218, 218, 250, 266, 298, 300, 338, 364, 393, 407, 437, 452, 488, 495, 504, 619, 676, 864, 894, 950, 961, 1035, 1051], "permittivity_that_each_adds": [0.65, 0.35, 0.6, 0.53, 0.52, 0.52, 0.14, 0.12, 0.62, 0.01, 0.12, 0.02, 0.11, 0.09, 0.66, 0.2, 0.04, 0.13, 0.0, 0.06, 0.01, 0.22, 0.06, 0.15, 0.06, 0.1, 0.08], "other_optical_frequencies_cm-1": [107, 130, 136, 153, 157, 169, 181, 218, 236, 270, 281, 306, 312, 326, 345, 373, 379, 435, 495, 500, 518, 544, 658, 708, 866, 895, 971, 1009, 1022, 1029], "highest_polar_longitudinal_frequency_cm-1": 1124}, "measured": ["Measured: refractive index 1.72 (powder, at 589 nm, middle principal value, optical microscopy)."], "structure": {"cell": {"a": 9.815, "b": 8.95, "c": 5.256, "beta": 105.93}, "sites": [["Ca", "4e", 0, 0.2009, 0.25], ["Zn", "4e", 0, 0.5943, 0.25], ["Si", "8f", 0.2136, 0.0927, 0.7699], ["O", "8f", 0.1164, 0.4111, 0.1439], ["O", "8f", 0.1396, 0.2492, 0.6775], ["O", "8f", 0.1499, 0.0186, 0.005]], "relaxed_in": "r²SCAN", "starting_structure": "a measured one from the Crystallography Open Database"}, "ground_state": {"method": "r²SCAN", "program": "dft", "energy_above_hull_meV_per_atom": 10, "magnetic_order": "none"}, "notes_on_the_results": {"notes": ["Of the 6.19 that the ions add to the mean permittivity, 0.66 comes from the vibration at 437 cm⁻¹ (kinetic energy 69% O and 31% Si), 0.65 from that at 120 cm⁻¹ (53% Ca, 23% Zn and 21% O) and 0.62 from that at 298 cm⁻¹ (48% Ca, 39% O and 11% Si). The polar vibrations' mean frequency, weighted by what each adds and taken over inverse squares, is 212 cm⁻¹.", "The lowest optical vibration's kinetic energy is 67% Ca, 12% Si and 12% O, and the highest one's 57% O and 43% Si.", "The structure's symmetry forbids piezoelectricity."]}, "run_times": {"this_property": ["r²SCAN DFPT Γ-point phonons, permittivity and Born charges with their ground state (20 atoms, 45 k-points, 45-point k-mesh for the density and further k-points of its own for the field's response): 28 s on 16 vCPUs (AMD EPYC)."]}}